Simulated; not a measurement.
{"formula": "BaV(PO4)2", "space_group": "P-1", "property": "band gap", "method": {"name": "HSE06, without phonons or spin–orbit coupling", "program": "dft", "known_error": "In our tests on seven magnetic oxides of Ti or V, HSE06's gap was 0.9 to 2.2 eV wider than the measured one."}, "notes": ["The least direct gap is taken within one spin.", "Excitations within a partly filled d shell can absorb light far below this gap.", "Coordinates of k are in the reciprocal axes of the conventional cell.", "The remaining notes are on the crystal's structure and ground state.", "r²SCAN+U can choose the wrong magnetic order, or give one to a crystal that really has none.", "A U can give moments to a compound with one d electron that really has none, as it does the metal SrVO₃, and VO₂, whose ions really pair.", "With a U, an order of the d orbitals can distort a crystal far more than it really does."], "caution": "The crystal's structure or ground state is in some doubt; see the notes after the results.", "values": {"band_gap_eV": 2.65, "gap_type": "indirect, but nearly direct", "valence_top_at": "zone-boundary point k = (0.5, 0, 0.5)", "conduction_bottom_at": "zone-boundary point k = (0.5, 0, 0)", "least_direct_gap_eV": 2.67, "least_direct_gap_at": "zone-boundary point k = (0.5, 0, 0.5)", "sizes_of_the_largest_moments_within_atomic_spheres_μB": {"V": 0.79}}, "structure": {"cell": {"a": 4.873, "b": 4.88, "c": 7.641, "alpha": 88.59, "beta": 88.84, "gamma": 60.8}, "sites": [["Ba", "1a", 0, 0, 0], ["V", "1b", 0, 0, 0.5], ["P", "2i", 0.338, 0.3425, 0.2828], ["O", "2i", 0.076, 0.6697, 0.3374], ["O", "2i", 0.2672, 0.0876, 0.3641], ["O", "2i", 0.3368, 0.3238, 0.0853], ["O", "2i", 0.3401, 0.7173, 0.6549]], "relaxed_in": "r²SCAN+U (U = 1 eV on V)", "starting_structure": "a calculated one from the Alexandria database"}, "ground_state": {"method": "r²SCAN+U", "program": "dft", "energy_above_hull_meV_per_atom": 15, "band_gap_eV": 1.06, "magnetic_order": "ferromagnetic", "kind_of_order_is_decided_in_this_method": false}, "notes_on_the_results": {"notes": ["Both edges belong to the majority spin.", "The remaining notes are on the crystal's structure and ground state.", "The crystal's relaxation began in space group P-3 with 12 atoms in the primitive cell, and didn't keep that symmetry.", "The crystal lies 15 meV per atom above another structure of this formula, one from OQMD in space group C2/m.", "The magnetic order is undecided, since the lowest states are too close to rank with confidence."]}, "run_times": {"this_property": ["HSE06 single point with band energies (12 atoms, 60 k-points, bands at 8 k-points, spin-polarised): 47 s on 16 vCPUs (AMD EPYC)."]}}